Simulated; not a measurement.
{"formula": "Al2O3", "space_group": "Pbcn", "property": "effective masses", "method": {"name": "r²SCAN without spin–orbit coupling or phonons, as the bare bands' conductivity masses, averaged over each edge's carriers at 300 K", "program": "The DFT code and BoltzTraP2 26.3.1", "known_error": "In our tests against HSE06 with spin–orbit coupling, r²SCAN's mean masses were 8% off for the electrons of 12 semiconductors and 13% off for the holes of nine, which were mostly too light."}, "notes": ["A carrier's mass is the harmonic mean over directions.", "The distance to the next band is the least at one k-point, among the states within 0.1 eV of the edge.", "The remaining notes are on the crystal's structure and ground state.", "The gap in r²SCAN is typically 20 to 30% too narrow, by our tests."], "structure": {"cell": {"a": 7.018, "b": 4.798, "c": 4.939}, "sites": [["Al", "8d", 0.1093, 0.2479, 0.031], ["O", "4c", 0, 0.9501, 0.25], ["O", "8d", 0.1541, 0.393, 0.3981]], "relaxed_in": "r²SCAN", "starting_structure": "a calculated one from the Materials Project"}, "values": {"electron_mass_mₑ": 0.39, "electron_masses_by_direction_mₑ": {"along c": 0.38, "along b": 0.39, "along a": 0.39}, "electron_density_of_states_mass_mₑ": 0.38, "effective_density_of_conduction_states_at_300_K_per_cm3": 5.9e+18, "conduction_bottom_at": "Γ", "distance_to_the_next_conduction_band_eV": 2.68, "hole_mass_mₑ": 2.9, "hole_masses_by_direction_mₑ": {"along a": 1.4, "along c": 5.7, "along b": 6.9}, "hole_density_of_states_mass_mₑ": 3.2, "effective_density_of_valence_states_at_300_K_per_cm3": 1.5e+20, "valence_top_at": "Γ", "distance_to_the_next_valence_band_eV": 0.06}, "ground_state": {"method": "r²SCAN", "program": "dft", "energy_above_hull_meV_per_atom": 101, "magnetic_order": "none"}, "notes_on_the_results": {"notes": ["The remaining notes are on the crystal's structure and ground state.", "The crystal lies 101 meV per atom above another structure of this formula, a measured one (COD 2300448) in space group R-3c."]}, "run_times": {"this_property": ["r²SCAN single point with band energies, 5 runs (20 atoms, 72 k-points): from 7 s (bands at 66 k-points) to 16 s (bands at 320 k-points) on 16 vCPUs, summing to 63 s.", "r²SCAN single point with band energies (20 atoms, 72 k-points, bands at 53 k-points): 13 s on 4 vCPUs (Intel Xeon).", "BoltzTraP2, band interpolation and Boltzmann transport (20 atoms, 7 bands, 574 irreducible k-points): 21 s on 4 vCPUs (Intel Xeon).", "Together these used 19 vCPU-minutes."]}}